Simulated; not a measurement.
{"property": "capture of carriers at a defect's level", "host": "α-Al₂O₃", "formula": "Al2O3", "space_group": "R-3c", "defect": "Zn on a site of Al next to Zr on a site of Al", "symbol": "Zn_Al–Zr_Al", "level": "(+2/+1)", "method": "Every value is calculated by DFT, and not measured, in our plane-wave PAW DFT code. Each is under its method's name: the screened hybrid HSE06; DD-r²SCAN, which is r²SCAN with a share of 1/ε∞ = 0.322 of unscreened exact exchange; the middle-range hybrid HISS; or plain r²SCAN, whose gap is too narrow. The cell has 190 sites, on r²SCAN's lattice, with one mean-value k-point and smooth cutoffs centred on 510 eV (HSE06 and HISS) and 540 eV (DD-r²SCAN and r²SCAN). Each charge's start came from a search of many sites, shapes and spins in r²SCAN and HSE06, on an earlier build. HSE06 relaxed those starts. To find two states that a downhill path joins, one charge's structure is then given the other charge and relaxed. Each method relaxed both states at those spins, and followed each along the line through the minima, with closed shells kept unpolarised. Lower electronic states were searched for at both minima's structures, and not at the other points. The points take a looser SCF tolerance than the default, which moved a test's energy by under 0.2 meV. Where the carrier leaves its orbital on the defect, the difference of the two curves is extended as a straight line. Levels have Kumagai and Oba's correction (Phys. Rev. B 89, 195205), and count from that method's own band edges. The ions beyond the cell are added, as a second vibration that a point charge displaces, to the relaxation energies, Huang–Rhys factors, light, barriers and cross-sections. Cross-sections follow Alkauskas, Yan and Van de Walle (Phys. Rev. B 90, 075202), on each method's anharmonic curves. All take HSE06's electron–phonon coupling with the bands within 26 meV of the edge, uncorrected for the cell's charge, and a point charge's Sommerfeld factor at HSE06's harmonic mean mass. That analysis is by our own code. There is no spin–orbit coupling, dispersion term, vibrational entropy or narrowing of the gap by vibrations.", "lab_check": {"result": "This kind missed most of the marks that were set before it was compared with measurements. Only its levels passed. The figures are HSE06's, mostly for Si, Ge and GaN, and no gate oxide or silicon nitride was checked.", "levels": "Passed in HSE06 and DD-r²SCAN, and missed in the other two. 55 of 57 were found, and missed by 0.13 eV on average (10% of the gap), and by up to 0.67. DD-r²SCAN's missed by 0.13, HISS's by 0.18 and r²SCAN's by 0.28. Differences within a host missed by 0.14 eV, which is 90% of their mean size, though those over 0.2 eV had the right sign in 93% of pairs. The only three in oxides (Ga₂O₃ and ZnO) were all about 0.4 eV too shallow (34 to 71% of their depth). HSE06's gaps of GaN and AlN are 8% too narrow, and the other hybrids' 5 to 16% too wide. Oxides' gaps may be further off.", "relaxation_energies": "Missed. 20 were too large by 0.17 eV on average (53% of the measured mean), as an offset and not a factor, and the other hybrids' were larger still. In GaN about 0.07 eV of that comes from how the measured ones are defined. Changes within a host were good to 28%, and those over 0.1 eV had the right sign in 96% of pairs. Ten phonon energies were 37% too low, largely as they leave out the ions beyond the cell.", "light": "Missed. All 16 energies were too low, by 0.45 eV on average (17%; DD-r²SCAN's missed by 12% and HISS's by 11%) and by up to 1.3 in ZnO, though changes over 0.2 eV within a host all had the right sign. Ten widths in GaN were within 11% on average, but their order was unreliable.", "cross_sections": "Missed badly. 30 of 44 got a value. The 16 that release under three times their relaxation energy were off by a median factor of 10, and by up to 10⁵. The other 14 were off by a median factor of about 6,000, and by up to 10¹⁰ or more, nearly all too low, as were all 7 at attractive centres.", "barriers": "Missed. The cross-sections' own had a value for only 11, which missed by 0.02 eV on average, or as much as their size. Of the 16 classical barriers on the curves, 8 were under 0.1 eV, and the rest were 0.12 to 2.3 eV. So a high barrier or a small cross-section here doesn't show that the real capture is slow."}, "known_error": "A random sample, of 69 levels of 25 defects, was repeated in HSE06 in a cell about twice as large, at one k-point. In gaps over 2 eV the levels moved by 0.3% of the gap on average, the relaxation energies by 1.5% of their mean and the barriers by 5% of theirs. In narrower gaps those were 1.3%, 7% and 27%, the last mostly in a few cases. Cross-sections typically moved under twofold, but at worst by over 10⁵ (in Ge). By the later, fuller set of those repeats, about one in nine distances between the minima, and one in seven Huang–Rhys factors, moved by 10% or more. Searching 26 crossings in all coordinates changed their barriers by about 20% of their mean, and lowered 5 by over 0.1 eV. In a small cell, VASP's HSE06 repeated 172 sums of the two relaxation energies to 0.3% of their mean in the wider gaps, and to 0.5% in the narrower. In one more it ended in another electronic state, and was 55% higher. A barrier that rests on an extended curve is rough. Searching 61 defects again, with three times the random moves, found a lower state at 7 of their 183 stable charges (4%).", "definitions": "Q is the mass-weighted distance along the straight line from the higher charge's minimum (x = 0) to the lower's (x = 1). A charge's relaxation energy is its energy at the other's structure above its own minimum. Its phonon energy is from the cell's curvature along Q about that minimum, and its Huang–Rhys factor counts the phonons in its relaxation. A barrier on the curves is the least classical energy at which the two states meet, with the carrier at its band's edge. Tunnelling or a crossing off the line can make a real activation energy far lower, and a repulsive centre's field adds to it. Marcus's is (released − λ)²/4λ, for the mean relaxation energy λ, where the two are within twofold. A capture is inverted if it releases more than the final charge's relaxation energy. Light's energies are vertical ones, between the level and that band's edge. They're given where they lie in the gap and both charges keep the carrier on the defect, and don't show that it glows. A width is at half height, for a Gaussian. It takes one vibration along the line for all those in the cell, and so is narrower than they would give wherever soft and stiff ones both take part. A cross-section is for direct capture by many phonons alone, into one final structure, and is the coefficient over √(3kT/m), with the density-of-states mass. It leaves out capture through excited or hydrogen-like states, other vibrations, Auger capture and light, so a real one can be far larger. The carrier is taken to be in its band, though many oxides trap holes by themselves. A host's atom between the sites, with an empty site beside it, has sometimes just swung aside by about 1 Å, with its bonds whole. A small v is a vacancy.", "notes_with_values_in_HSE06_unless_they_name_another_method": ["Some of these results are doubtful; see the notes after them."], "band_gap_eV": {"HSE06": 8.11, "DD-r²SCAN": 10.15, "HISS": 9.45, "r²SCAN": 7.15}, "level_above_valence_band_eV": {"HSE06": 0.23, "DD-r²SCAN": 1.27, "HISS": 0.74, "r²SCAN": -0.18}, "distance_between_the_minima_u½Å": {"HSE06": 1.91, "DD-r²SCAN": 2.38, "HISS": 2.32, "r²SCAN": 0.76}, "longest_move_of_an_atom_Å": {"HSE06": 0.17, "DD-r²SCAN": 0.2, "HISS": 0.19, "r²SCAN": 0.06}, "part_of_each_relaxation_energy_from_ions_beyond_the_cell_eV": 0.39, "states": [{"charge": 2, "net_spin_μB": 2, "structure_in_HSE06": "One Zr lies on a 6-fold site of Al, with 6 O at 1.97 to 2.16 Å. One Zn lies 0.37 Å from a 6-fold site of Al, with 4 O at 1.88 to 2.12 Å. Those two atoms are 3.56 Å apart.", "relaxation_is_a_rough_one_from_an_extended_curve_in": "HSE06 and r²SCAN", "relaxation_energy_eV": {"HSE06": 1.06, "DD-r²SCAN": 1.36, "HISS": 1.29, "r²SCAN": 0.56}, "phonon_energy_meV": {"HSE06": 41, "DD-r²SCAN": 41, "HISS": 42, "r²SCAN": 50}, "Huang_Rhys_factor": {"HSE06": 20.0, "DD-r²SCAN": 27.0, "HISS": 25.0, "r²SCAN": 6.9}}, {"charge": 1, "net_spin_μB": 1, "structure_in_HSE06": "One Zr lies on a 6-fold site of Al, with 6 O at 1.97 to 2.16 Å. One Zn lies on a 6-fold site of Al, with 6 O at 1.90 to 2.43 Å. Those two atoms are 3.52 Å apart.", "relaxation_energy_eV": {"HSE06": 1.29, "DD-r²SCAN": 1.72, "HISS": 1.72, "r²SCAN": 0.62}, "phonon_energy_meV": {"HSE06": 50, "DD-r²SCAN": 47, "HISS": 48, "r²SCAN": 58}, "Huang_Rhys_factor": {"HSE06": 22.0, "DD-r²SCAN": 32.0, "HISS": 31.0, "r²SCAN": 7.6}}], "electron_capture": {"reaction": "Zn_Al–Zr_Al(+2) + e⁻ → Zn_Al–Zr_Al(+1)", "centre": "attractive", "energy_released_eV": {"HSE06": 7.88, "DD-r²SCAN": 8.88, "HISS": 8.71, "r²SCAN": 7.33}, "barrier_rests_on_an_extended_curve_in": "HSE06, DD-r²SCAN, HISS and r²SCAN", "barrier_on_the_curves_eV": {"HSE06": "over 2.5", "DD-r²SCAN": "over 2.5", "HISS": "over 2.5", "r²SCAN": "over 2.5"}, "Marcus's_barrier_eV": {"HSE06": "over 2.5", "DD-r²SCAN": "over 2.5", "HISS": "over 2.5", "r²SCAN": "over 2.5"}, "emitted_light_eV": {"HSE06": 6.59, "DD-r²SCAN": 7.15, "HISS": 6.99, "r²SCAN": 6.71}, "its_width_at_0_K_eV": {"HSE06": 0.62, "DD-r²SCAN": 0.74, "HISS": 0.75, "r²SCAN": 0.56}, "doubts_on_the_cross_section": "In HSE06 the capture releases over three times its relaxation energy, where one vibration gives far too little, and other routes usually take over. An attractive centre often captures much faster through its hydrogen-like states.", "direct_multiphonon_cross_section_at_300_K_cm²": {"HSE06": "under 1e-24", "DD-r²SCAN": "under 1e-24", "HISS": "under 1e-24"}, "in_HSE06": {"coupling_eV_per_u½Å": 0.032, "coupling_taken_at": "Zn_Al–Zr_Al(+2)", "Sommerfeld_factor_at_300_K": 20.0}}, "hole_capture": {"reaction": "Zn_Al–Zr_Al(+1) + h⁺ → Zn_Al–Zr_Al(+2)", "centre": "repulsive", "energy_released_eV": {"HSE06": 0.23, "DD-r²SCAN": 1.27, "HISS": 0.74, "r²SCAN": -0.18}, "barrier_rests_on_an_extended_curve_in": "HSE06 and HISS", "barrier_on_the_curves_eV": {"DD-r²SCAN": 0.0}, "Marcus's_barrier_eV": {"HSE06": 0.19, "DD-r²SCAN": 0.01, "HISS": 0.1, "r²SCAN": 0.25}, "absorbed_light_that_frees_the_carrier_eV": {"HSE06": 1.52, "DD-r²SCAN": 3.0, "HISS": 2.45, "r²SCAN": 0.44}, "direct_multiphonon_cross_section_at_300_K_cm²": {"HSE06": 7.3e-21, "DD-r²SCAN": 5.2e-18, "HISS": 1.9e-19}, "its_range_among_the_hybrids_in_decades": 2.9, "in_HSE06": {"coupling_eV_per_u½Å": 0.015, "coupling_taken_at": "Zn_Al–Zr_Al(+2)", "Sommerfeld_factor_at_300_K": 0.0013, "coefficient_at_300_K_cm³_per_s": 5.8e-14, "cross_section_cm²": {"150 K": 2e-22, "450 K": 5.8e-20}, "its_activation_energy_near_300_K_eV": 0.14}}, "agreement_between_methods": {"the_level_lies": {"in the gap's lower half": "HSE06, DD-r²SCAN and HISS", "outside the gap": "r²SCAN"}, "the_lower_barrier_on_the_curves_is": {"the hole's": "HSE06, DD-r²SCAN, HISS and r²SCAN"}, "the_electron's_capture_is": {"inverted": "HSE06, DD-r²SCAN, HISS and r²SCAN"}, "the_hole's_capture_is": {"not inverted": "HSE06, DD-r²SCAN, HISS and r²SCAN"}, "range_of_λ_among_the_hybrids_as_percent_of_its_mean": 26}, "atoms_in_HSE06": {"orbital_that_takes_the_carrier": "By Löwdin's projections at x = 0.5 and one k-point, which can make like atoms differ, it has 48% on O10 (mostly p), 13% on O13 (mostly p) and 7% on O1 (mostly p), and 5% on the half of the atoms that is furthest from the defect.", "bonds_and_near_distances_that_change_most_Å_from_+2_to_+1": ["O10–Zn1 2.478 → 2.199", "O10–O13 2.45 → 2.68", "O10–Al1 2.087 → 1.946", "Al2–O12 1.902 → 2.013", "Al2–O10 1.974 → 1.874", "Al3–O15 1.865 → 1.954", "O13–Al4 2.049 → 1.964"], "columns": "atom | place at x = 0, in Å from the defect's middle | move to x = 1, in Å | moments at x = 0 and 1, in μB | Bader charges likewise", "nearest_atoms": ["Zr1 | 1.16 -0.67 1.17 | 0.01 0.01 0.01 | 0.01 0.00 | 2.71 2.70", "Zn1 | -1.16 0.67 -1.17 | 0.00 0.06 0.12 | 0.04 0.03 | 1.37 1.38", "O1 | -2.15 2.20 -1.60 | -0.04 0.00 -0.06 | 0.05 0.01 | -1.58 -1.61", "O2 | -2.00 -0.93 -1.69 | 0.02 0.03 0.01 | 0.01 0.01 | -1.61 -1.62", "O3 | 0.67 0.84 -1.63 | -0.01 -0.02 -0.02 | 0.01 0.01 | -1.61 -1.63", "O4 | 2.04 -2.29 0.50 | 0.00 0.00 -0.01 | 0.00 0.00 | -1.58 -1.59", "O5 | 2.22 0.86 0.49 | 0.00 0.00 0.00 | 0.00 0.00 | -1.59 -1.59", "O6 | -0.73 -0.49 0.55 | 0.02 -0.09 0.03 | 0.06 0.03 | -1.49 -1.50", "O7 | 0.48 -1.98 2.72 | 0.01 -0.01 0.01 | 0.00 0.00 | -1.63 -1.64", "O8 | 0.41 0.62 2.73 | 0.02 -0.01 0.01 | 0.01 0.00 | -1.63 -1.64", "O9 | 2.69 -0.63 2.71 | 0.01 0.00 0.01 | 0.00 0.00 | -1.64 -1.64", "O10 | -0.33 2.08 0.69 | -0.09 -0.11 -0.09 | 0.66 0.02 | -1.11 -1.66", "O11 | -2.81 0.79 0.74 | -0.01 -0.01 -0.03 | 0.65 0.63 | -1.13 -1.14", "Al1 | -1.27 0.71 1.96 | 0.04 0.04 -0.08 | 0.01 0.01 | 2.59 2.59", "Al2 | 1.30 2.18 -0.42 | -0.12 -0.02 0.06 | 0.01 0.00 | 2.59 2.59", "Al3 | -1.22 3.57 1.40 | 0.06 -0.10 -0.04 | 0.01 0.00 | 2.59 2.59", "O12 | 2.73 2.12 -1.67 | -0.02 0.00 0.01 | 0.00 0.00 | -1.72 -1.72", "O13 | 0.29 3.42 2.64 | 0.00 0.04 0.07 | 0.16 0.00 | -1.59 -1.72", "O14 | -4.27 0.62 2.65 | 0.00 0.00 0.00 | 0.17 0.16 | -1.58 -1.60", "Al4 | -1.19 3.44 4.05 | 0.03 0.01 -0.03 | 0.00 0.00 | 2.59 2.59", "O15 | -1.91 4.72 2.70 | 0.02 -0.01 -0.01 | 0.00 0.00 | -1.73 -1.72"]}, "curves_in_HSE06": {"columns": "x | Q in u½Å | the cell's energy in eV above its own minimum, of Zn_Al–Zr_Al(+2) | of Zn_Al–Zr_Al(+1). Brackets mark a point that the curve leaves out, as one charge's electrons are changing their state there or before it, and a dash one that wasn't obtained.", "points": ["-1.75 | -3.35 | 2.609 | –", "-1.30 | -2.49 | 1.407 | –", "-0.87 | -1.66 | 0.612 | (2.219)", "-0.46 | -0.89 | 0.167 | (1.526)", "0.00 | 0.00 | 0.000 | 0.899", "0.25 | 0.48 | 0.042 | 0.557", "0.50 | 0.96 | 0.153 | 0.260", "0.75 | 1.44 | (0.297) | 0.067", "1.00 | 1.91 | (0.445) | 0.000", "1.36 | 2.61 | (0.720) | 0.151", "1.72 | 3.29 | (1.213) | 0.614", "2.07 | 3.97 | – | 1.419", "2.42 | 4.64 | – | 2.628"]}, "host_crystal": {"primitive_cell_Å": ["-4.7596 0.0000 0.0000", "2.3798 -4.1219 0.0000", "-2.3798 1.3740 4.3321"], "supercell_matrix": [[-2, -3, -1], [0, 2, -1], [3, 0, -1]], "nearest_image_Å": 12.7, "means_over_directions_in_r²SCAN": {"optical_permittivity": 3.1, "static_permittivity": 10.1, "mean_longitudinal_optical_phonon_meV": 108}, "masses_of_one_band_and_valley_in_HSE06": {"electron": {"density_of_states": 0.38, "harmonic_mean": 0.38}, "hole": {"density_of_states": 2.1, "harmonic_mean": 0.9}}}, "notes_on_the_results": {"notes_with_values_in_HSE06_unless_they_name_another_method": ["This Zn_Al–Zr_Al(+1) lies 0.10 eV above the lowest that was found at that charge, and so is metastable. The level between the two charges' lowest states is at 0.13 eV from the valence band's edge.", "In the search for starts this pair at +2 lay above its separated parts at every Fermi level, so there it isn't bound, and would last only while they can't move.", "In HSE06 the curves leave out one or more points at or between the minima, from where the energy or slope breaks from their trend, so barriers beyond that are less sure.", "In HISS the carrier changes its orbital on the defect between the minima. The curves keep to one orbital, so barriers beyond that change are less sure.", "In r²SCAN an atom ended over 0.25 Å from its start, so the values are for another structure than HSE06's.", "In r²SCAN the level lies outside the gap, so one of the two charges would give up its carrier to a band."]}, "run_times": ["HSE06 relaxation and search for lower electronic states in our DFT code, 4 runs (190 atoms): 24 to 35 s each on one H100.", "HSE06 in our DFT code: both charges' relaxations, the points of both curves, and the searches for lower electronic states (190 atoms): 187 s on one H100.", "HSE06 relaxation of the perfect supercell, and band edges in the primitive cell, in our DFT code (190 atoms): 22 s on one H200.", "HSE06 electron–phonon couplings with the band edges in our DFT code (190 atoms): 137 s on one H100.", "DD-r²SCAN in our DFT code: both charges' relaxations, the points of both curves, and the searches for lower electronic states (190 atoms): 284 s on one H100.", "DD-r²SCAN relaxation of the perfect supercell, and band edges in the primitive cell, in our DFT code (190 atoms): 14 s on one H200.", "HISS in our DFT code: both charges' relaxations, the points of both curves, and the searches for lower electronic states (190 atoms): 263 s on one H100.", "HISS relaxation of the perfect supercell, and band edges in the primitive cell, in our DFT code (190 atoms): 28 s on one H200.", "r²SCAN in our DFT code: both charges' relaxations, the points of both curves, and the searches for lower electronic states (190 atoms): 1,666 s on 32 vCPUs (AMD EPYC 9755).", "r²SCAN relaxation of the perfect supercell, and band edges in the primitive cell, in our DFT code (190 atoms): 12 s on 32 vCPUs (AMD EPYC)."]}